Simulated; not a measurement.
{"formula": "FeS2", "space_group": "Pa-3", "property": "relaxed structure and ground state", "method": {"name": "LAK", "program": "VASP 6.6.1", "in_general": "The crystal is relaxed with density functional theory in VASP, a plane-wave PAW code, using LAK, a meta-GGA functional, with spin. DFT starts from a learned potential's guess (PET-MAD or PET-OMat) where that lies near the starting structure, and from the starting structure too where the guess goes far. A few collinear magnetic orders are tried wherever a moment survives, and the relaxation keeps the starting symmetry unless such an order lowers it. All this is at 0 K, for perfectly ordered crystals, without zero-point energy, spin–orbit coupling, a Hubbard U or long-range dispersion forces. VASP gives the energies, forces and stresses, and our own optimiser moves the atoms and the cell, with the stress corrected for the finite cutoff."}, "values": {"volume_Å3_per_atom": 17.85, "density_g_per_cm3": 3.72, "formation_energy_eV_per_atom": -0.361, "band_gap_eV": 0.34, "least_direct_gap_eV": 0.34, "magnetic_order": "antiferromagnetic", "net_spin_moment_μB_per_formula_unit": 0.0, "largest_atomic_spin_moment_μB": 3.48}, "structure": {"cell": {"a": 5.983}, "sites": [["Fe", "4a", 0, 0, 0], ["S", "8c", 0.3993, 0.3993, 0.3993]], "relaxed_in": "LAK", "starting_structure": "a measured one from the Crystallography Open Database", "before_relaxation": {"space_group": "Pa-3", "cell": {"a": 5.418}, "sites": [["Fe", "4a", 0, 0, 0], ["S", "8c", 0.3848, 0.3848, 0.3848]]}}, "measured": ["Measured at 295 K: a = 5.418 Å (Zuñiga-Puelles et al., Dalton Transactions, 2019; COD 7700358). The relaxed volume is 34.7% larger. In the measured cell, the relaxed fractional coordinates put every atom within 0.14 Å of its measured place. One Fe atom's nearest neighbours in the measured crystal include S at 2.26 Å, and in the relaxed one those two lie 2.54 Å apart."], "notes_on_the_results": {"notes": ["Relaxed FeS₂: space group Pa-3, 12 atoms in the primitive cell, 17.85 Å³ per atom, 3.72 g/cm³", "Neighbours: Fe has 6 S at 2.54 Å [FeS₆ octahedron, angles 87 to 93°]. S has 1 S at 2.09 Å and 3 Fe at 2.54 Å.", "Formation energy: −0.361 eV per atom, from ferromagnetic bcc Fe (space group Im-3m) and orthorhombic S₈ (space group Fddd).", "Magnetism: antiferromagnetic, with no net moment. Spins are opposed in 2/3 of the Fe–Fe pairs at 4.23 Å and in none at 5.98 Å. The spins form alternating (100) layers, 3.0 Å apart. The moments within atomic spheres, whose radii are about 0.4 of each atom's shortest bond and so grow with it, are Fe ±3.48 μB.", "This is the lowest state found from 16 collinear starts. On one structure close to the final one, rougher runs with fewer k-points give the states these energies in meV per Fe, by the share of Fe–Fe pairs that are opposed: this order (2/3 at 4.23 Å and none at 5.98 Å), −302; 1/3 at 4.23 Å and 1/3 at 5.98 Å, −239; half at 4.23 Å and all at 5.98 Å, −209; 2/3 at 4.23 Å and 1/3 at 5.98 Å, −113; parallel, 0. With each relaxed and with the full k-points, this state lies 301 meV per Fe below parallel spins. In the list, the states at −209, −113 and 0 are metals.", "This order strains the crystal by up to 0.9% and shifts atoms by up to 0.03 Å, which is averaged out in the structure above. Before that averaging, Fe has 6 S (2 at 2.51, 2 at 2.54 and 2 at 2.55 Å).", "Band gap (LAK): 0.34 eV, direct, at X."]}, "run_times": {"this_calculation": ["VASP, LAK single point, 9 runs (12 atoms): from 50 s (32 k-points, light settings) to 2.0 h (128 k-points, spin-polarised, light settings) on 4 vCPUs, summing to 2.6 h.", "VASP, LAK single point, 13 runs (spin-polarised): from 2.9 min (12 atoms, 250 k-points) to 2.8 h (24 atoms, 64 k-points, light settings) on 16 vCPUs, summing to 8.4 h.", "The learned potential PET-OMat, finite-difference Hessian to precondition DFT's relaxation, 4 runs (12 atoms): 7 to 13 s each on 4 vCPUs (AMD EPYC), summing to 37 s.", "VASP, LAK relaxation (12 atoms, 54 k-points, 5 steps): 7.0 min on 4 vCPUs (AMD EPYC).", "VASP, LAK relaxation, 3 runs (12 atoms): from 5.6 min (108 k-points, 3 steps) to 38 min (5×5×5 k-mesh, spin-polarised, 6 steps) on 16 vCPUs (AMD EPYC), summing to 54 min.", "VASP, LAK single point with band energies (12 atoms, 96 k-points, bands at 242 k-points, spin-polarised): 25 min on 16 vCPUs (AMD EPYC).", "Together these used 167 vCPU-hours."]}}